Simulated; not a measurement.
{"formula": "SrIr2In2", "space_group": "P2_1/m", "property": "relaxed structure and formation energy", "method": {"name": "r²SCAN", "program": "our DFT code", "known_error": "On alloys and other crystals with few anions or none in our tests, it missed measured formation enthalpies by 0.05 eV per atom and volumes by 1.5% on average. Its competing phases and elements may have used any of our builds. Put on one zero, their energies agreed within 0.13 meV per atom in nine of ten, but about one magnetic run in fifty ended in another state."}, "notes": ["A learned potential took the relaxation's first steps, and DFT finished it. No distortion of lower symmetry was looked for, except any that an order of spins or orbitals brings, so the crystal may be unstable against one.", "The values with spin–orbit coupling rest on a further run, with no atom moved. All the others leave it out. In our tests on six compounds, our DFT code and VASP differed by 0.01 eV per atom on average in the coupling's effect on the formation energy.", "The hull is built from a list of measured and predicted phases of these elements, in the same method. Most of those were relaxed by a learned potential and then loosely by DFT, which in a few left the potential's cell as it was.", "In our tests the cohesive energies of 22 transition metals missed by 0.4 eV per atom on average, and a compound carries its elements' errors in proportion.", "The states at the Fermi level are averaged over about 0.1 eV.", "A label such as Ir1 counts that element's sites, in the structure's order.", "The formation energy is relative to fcc Sr (ferromagnetic in r²SCAN, unlike the real metal; the moments lower that metal by about 8 meV per Sr atom), fcc Ir and tetragonal In."], "structure": {"cell": {"a": 4.678, "b": 4.403, "c": 11.112, "beta": 95.66}, "sites": [["Sr", "2e", 0.1975, 0.25, 0.251], ["Ir", "2e", 0.2814, 0.25, 0.6337], ["Ir", "2e", 0.8656, 0.25, 0.9981], ["In", "2e", 0.3426, 0.25, 0.8767], ["In", "2e", 0.7513, 0.25, 0.5045]], "relaxed_in": "r²SCAN", "before_relaxation": {"source": "a calculated one from the Alexandria database", "space_group": "P2_1/m", "cell": {"a": 4.721, "b": 4.428, "c": 11.213, "beta": 95.72}, "sites": [["Sr", "2e", 0.1968, 0.25, 0.2512], ["Ir", "2e", 0.2826, 0.25, 0.6343], ["Ir", "2e", 0.8659, 0.25, 0.998], ["In", "2e", 0.3433, 0.25, 0.8764], ["In", "2e", 0.752, 0.25, 0.505]]}}, "values": {"formation_energy_eV_per_atom": -0.371, "energy_above_hull_meV_per_atom": 56, "cohesive_energy_eV_per_atom": 4.54, "band_gap_eV": 0.0, "states_at_fermi_level_per_eV_per_atom": 0.49, "unenhanced_sommerfeld_coefficient_mJ_per_K2_per_mol_of_atoms": 1.15, "density_g_per_cm3": 10.23, "volume_Å3_per_atom": 22.78, "magnetic_order": "none", "formation_energy_with_spin_orbit_eV_per_atom": -0.354, "band_gap_with_spin_orbit_eV": 0.0, "states_at_fermi_level_with_spin_orbit_per_eV_per_atom": 0.52, "dimensions_of_bonding": 3, "is_polar": false, "nearest_neighbours_Å": {"Ir–Ir": 2.53, "Ir–In": 2.68, "Sr–Ir": 3.07}, "neighbours": {"Sr": "7 Ir at 3.07 to 3.53 Å and 8 In at 3.48 to 3.67 Å", "Ir1": "5 In (2 at 2.68, 1 at 2.69 and 2 at 2.74 Å) and 4 Sr (2 at 3.44 and 2 at 3.47 Å)", "Ir2": "2 Ir at 2.53 Å, 4 In (1 at 2.68, 1 at 2.72 and 2 at 2.83 Å) and 3 Sr (1 at 3.07 and 2 at 3.53 Å)", "In1": "5 Ir at 2.68 to 2.83 Å and 4 Sr (2 at 3.48 and 2 at 3.54 Å)", "In2": "4 Ir (2 at 2.68 and 2 at 2.74 Å), 4 In (2 at 3.21 and 2 at 3.22 Å) and 4 Sr (2 at 3.49, 1 at 3.63 and 1 at 3.67 Å) [distorted cuboctahedron]"}, "lowest_mixture_of_other_formulas": [{"formula": "SrIrIn2", "space_group": "Cmcm", "share_of_atoms": 0.8, "formation_energy_eV_per_atom": -0.525, "structure_is_from": "the Materials Project"}, {"formula": "Ir", "share_of_atoms": 0.2}], "energy_above_that_mixture_meV_per_atom": 49}, "notes_on_the_results": {"notes": ["The crystal lies 56 meV per atom above another structure of this formula, one from OQMD in space group I4/mmm. That structure has a formation energy of −0.427 eV per atom and 22.4 Å³ per atom, and is listed with 5 atoms in its primitive cell. On its own mesh of k-points, that structure's gap is zero in r²SCAN.", "No lower state came from starting with parallel or opposed spins."]}, "run_times": {"relaxation_and_ground_state": ["The learned potential PET-MAD, first guess at the structure, which DFT may not use (10 atoms): 13 s on 4 vCPUs (AMD EPYC).", "Our DFT code, r²SCAN single point, 3 runs (10 atoms): from 12 s (144 k-points, light settings) to 29 s (50 k-points, spin-polarised) on 4 vCPUs, summing to 64 s.", "Our DFT code, r²SCAN single point, 9 runs: from 10 s (10 atoms, 144 k-points, spin-polarised, light settings) to 31 s (20 atoms, 72 k-points, spin-polarised, light settings) on 16 vCPUs, summing to 2.9 min.", "Our DFT code, r²SCAN relaxation (10 atoms, 168 k-points, 7 steps): 17 s on 16 vCPUs (Intel Xeon).", "Our DFT code, r²SCAN single point with band energies (10 atoms, 210 k-points, bands at 288 k-points): 28 s on 16 vCPUs (AMD EPYC).", "Our DFT code, r²SCAN single point with density of states (10 atoms, 96 k-points, 768-point k-mesh for the density of states): 12 s on 16 vCPUs (AMD EPYC).", "Our DFT code, r²SCAN+SOC single point with density of states (10 atoms, 96 k-points, 768-point k-mesh for the density of states): 59 s on 16 vCPUs (Intel Xeon).", "Together these used 83 vCPU-minutes."]}}